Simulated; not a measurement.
{"formula": "HoCo2Si2", "space_group": "I4/mmm", "property": "electric field gradients and quadrupole couplings", "method": {"name": "r²SCAN", "program": "our DFT code", "known_error": "In our tests on 74 crystals, 83 quadrupole couplings of various elements lay typically 10% from the measured ones, and within 25% four times in five, though small ones can be far off."}, "notes": ["The gradients are for atoms at rest. Vzz is the tensor's principal value of largest size. A coupling is the size of eQVzz/h, for the isotope's tabulated quadrupole moment Q (Stone, IAEA, INDC(NDS)-0833, 2021).", "In our tests on five metals of lanthanides with 4f in the core, each relaxed in both codes, our DFT code's and VASP's gradients at atoms other than the lanthanide and Pt differed by up to a quarter, and small ones and their asymmetries by more.", "Any hyperfine field from the 4f moments of Ho is left out.", "The remaining notes are on the crystal's structure and ground state.", "Ho is calculated as trivalent, with its 4f electrons held in the core, so their moment and levels are left out. Its PAW file is pslibrary's, regenerated with an added f projector that was set by agreement with VASP."], "caution": "Some of these results are doubtful; see the notes after them.", "values": {"sites": {"Ho": {"Vzz_1e21_V_per_m2": null}, "Co": {"Vzz_1e21_V_per_m2": -3.67, "asymmetry": 0.0, "Vzz_axis": "along c", "isotope": "59Co", "quadrupole_coupling_size_MHz": 37.3, "highest_NQR_line_MHz": 8.0}, "Si": {"Vzz_1e21_V_per_m2": 1.95, "asymmetry": 0.0}}}, "structure": {"cell": {"a": 3.836, "c": 9.68}, "sites": [["Ho", "2a", 0, 0, 0], ["Co", "4d", 0, 0.5, 0.25], ["Si", "4e", 0, 0, 0.3713]], "relaxed_in": "r²SCAN", "starting_structure": "a calculated one from the Materials Project"}, "ground_state": {"method": "r²SCAN", "program": "our DFT code", "energy_above_hull_meV_per_atom": 0, "magnetic_order_without_4f_moments": "none"}, "notes_on_the_results": {"notes": ["In 10²¹ V/m², Vzz comes out as −5.1 (asymmetry 0.00) at Ho. That isn't given as a value, since the 4f electrons are frozen as a round shell, which leaves out their own gradient.", "By Löwdin's projections, Co's d orbitals hold 8.01 electrons, and dxy + dx²−y² − (dxz + dyz)/2 − dz² is −0.14, with z along the axis of Vzz. These counts move charge from anions to cations, so they compare only between sites with like neighbours, and to about 0.03 electron. A positive imbalance makes Vzz more positive, but uneven p orbitals, which aren't counted, often outweigh it.", "At Si, a coarser mesh of k-points may change the gradient by up to a quarter, or by 0.04 × 10²¹ V/m² where it is small."]}, "run_times": {"this_property": ["Our DFT code, r²SCAN single point with electric field gradients, 2 runs (5 atoms): 14 s (3,087 k-points) and 21 s (5,400 k-points) on 4 vCPUs (AMD EPYC).", "Our DFT code, r²SCAN single point (5 atoms, 1,200 k-points): 12 s on 4 vCPUs (AMD EPYC).", "Together these used 3.1 vCPU-minutes."]}}